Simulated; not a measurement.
{"formula": "ThOsH6", "space_group": "R-3m", "property": "refractive index and optical absorption", "method": {"name": "r²SCAN by independent particles, moved to HSE06's gap, without excitons, local fields, phonons or spin–orbit coupling", "program": "dft", "known_error": "In our tests on 54 crystals with direct gaps over 1.2 eV, it missed the refractive index measured below the gap by 3% on average, while Abbe numbers were about a quarter too high, and absorption near the edge was often only half the measured."}, "notes": ["If p, d or f levels of Os form a band edge, spin–orbit coupling mixes them, which can brighten a weak or forbidden transition, though not one that parity forbids, and can shrink the spread between polarisations.", "If this gap lies between the filled and the empty d levels of Os, excitations within that shell can absorb light far below it.", "The onsets share the error of HSE06's gap. In our tests on 13 compounds of Ru, Rh or Os without moments, to which it gave under 2.3 eV, HSE06's gap was always wider than the measured one, by 0.35 eV on average.", "Coordinates of k are in the reciprocal axes of the conventional cell.", "The remaining notes are on the crystal's structure and ground state.", "The gap in r²SCAN is typically 20 to 30% too narrow, by our tests."], "caution": "Some of these results are doubtful; see the notes after them.", "structure": {"cell": {"a": 4.546, "c": 11.63}, "sites": [["Th", "3a", 0, 0, 0], ["Os", "3b", 0, 0, 0.5], ["H", "18h", 0.1533, 0.8467, 0.2447]], "relaxed_in": "r²SCAN", "starting_structure": "a calculated one from the Alexandria database"}, "values": {"refractive_index_at_long_wavelengths": 2.75, "electronic_permittivity": 7.59, "refractive_index_at_589_nm": 2.91, "refractive_index_at_589_nm_by_polarisation": {"across c": 2.88, "along c": 2.97}, "birefringence_at_long_wavelengths": 0.069, "birefringence_at_589_nm": 0.088, "abbe_number": 15, "onset_of_direct_absorption_at_1_per_μm_eV": 3.69, "onset_above_band_gap_eV": 0.48, "onset_of_direct_absorption_at_10_per_μm_eV": 3.83, "direct_absorption_at_589_nm_per_μm": 0, "efficiency_of_an_ideal_solar_cell_0.5_μm_thick_by_direct_absorption_percent": 0.5}, "ground_state": {"method": "r²SCAN", "program": "dft", "energy_above_hull_meV_per_atom": 0, "magnetic_order": "none"}, "notes_on_the_results": {"notes": ["Every transition is moved up by 0.80 eV, which makes the least direct gap 3.69 eV, as in HSE06. The band gap in HSE06 is 3.21 eV, and without phonons nothing is absorbed between the two.", "The transition across r²SCAN's least direct gap, at a point near k = (0.2, 0.15, 0.02), is weak: its Kane energy 2|p|²/m is 0.58 eV, as a mean over polarisations (0.87 across c and 0.00 along c). The first transition at that point whose mean Kane energy is 1 eV or more lies 2.62 eV higher.", "Some polarisation reaches 1 per μm at 3.69 eV, and at 3.79 eV all of them do, a spread of 0.10 eV. By axis, it is first reached at 3.69 eV across c and 3.79 eV along c.", "Up to 11 eV, the mean ε₂, smoothed by 0.1 eV, has peaks of 12 at 4.6 eV, 13 at 5.2 eV and 8.4 at 8.2 eV.", "Spin–orbit coupling, which is left out, narrows the least direct gap by 0.08 eV, and may move the onsets by as much."]}, "run_times": {"this_property": ["HSE06 single point with band energies (8 atoms, 5×5×5 k-mesh, bands at 8 k-points): 10 s on 16 vCPUs (AMD EPYC).", "r²SCAN single point with independent-particle optics (8 atoms, 6×6×6 k-mesh, 53 bands, k·p interpolation between the k-points): 26 s on 4 vCPUs (Intel Xeon).", "r²SCAN single point with independent-particle optics (8 atoms, 6×6×6 k-mesh, 1 k-point for the optics, 29 empty bands): 7 s on 4 vCPUs (Intel Xeon).", "Together these used 4.9 vCPU-minutes."]}}